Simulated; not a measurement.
{"formula": "Cu3AsS4", "space_group": "P-43m", "property": "relaxed structure and formation energy", "method": {"name": "r²SCAN", "program": "dft", "known_error": "On compounds other than oxides and halides in our tests, it missed measured formation enthalpies by 0.06 eV per atom and volumes by 1.6% on average. Its competing phases and elements may have used any of our builds. Put on one zero, their energies agreed within 0.13 meV per atom in nine of ten, but about one magnetic run in fifty ended in another state."}, "notes": ["A learned potential took the relaxation's first steps, and DFT finished it. No distortion of lower symmetry was looked for, except any that an order of spins or orbitals brings, so the crystal may be unstable against one.", "The hull is built from a list of measured and predicted phases of these elements, in the same method. Most of those were relaxed by a learned potential and then loosely by DFT, which in a few left the potential's cell as it was.", "In our tests the cohesive energies of 22 transition metals missed by 0.4 eV per atom on average, and a compound carries its elements' errors in proportion.", "The states at the Fermi level are averaged over about 0.1 eV.", "The formation energy is relative to fcc Cu, black As (not its usual form) and orthorhombic S₈.", "A real form can lie above another if it is made at high pressure or temperature. DFT can also misrank two forms, as r²SCAN puts rutile above anatase, and hcp Co above bcc.", "r²SCAN puts Cu's and Ag's filled d levels too high, so such a compound's gap is typically 0.6 to 1.1 eV too narrow, and can close."], "structure": {"cell": {"a": 5.259}, "sites": [["Cu", "3c", 0, 0.5, 0.5], ["As", "1a", 0, 0, 0], ["S", "4e", 0.2525, 0.2525, 0.2525]], "relaxed_in": "r²SCAN", "before_relaxation": {"source": "a calculated one from the Materials Project", "space_group": "P-43m", "cell": {"a": 5.259}, "sites": [["Cu", "3c", 0, 0.5, 0.5], ["As", "1a", 0, 0, 0], ["S", "4e", 0.2527, 0.2527, 0.2527]]}}, "values": {"formation_energy_eV_per_atom": -0.271, "energy_above_hull_meV_per_atom": 37, "cohesive_energy_eV_per_atom": 3.57, "band_gap_eV": 0.0, "states_at_fermi_level_per_eV_per_atom": 0.24, "unenhanced_sommerfeld_coefficient_mJ_per_K2_per_mol_of_atoms": 0.57, "density_g_per_cm3": 4.5, "volume_Å3_per_atom": 18.18, "magnetic_order": "none", "dimensions_of_bonding": 3, "is_polar": false, "nearest_neighbours_Å": {"Cu–S": 2.27, "As–S": 2.3}, "neighbours": {"Cu": "4 S at 2.27 Å [CuS₄ tetrahedron]", "As": "4 S at 2.30 Å [AsS₄ tetrahedron]", "S": "3 Cu at 2.27 Å and 1 As at 2.30 Å"}, "shortest_distances_of_other_pairs_Å": {"Cu–Cu": 3.72}, "lowest_mixture_of_other_formulas": [{"formula": "Cu9As4S12", "space_group": "R3", "share_of_atoms": 0.781, "formation_energy_eV_per_atom": -0.323, "structure_is_by_analogy": true}, {"formula": "CuS", "space_group": "R-3m", "share_of_atoms": 0.188, "formation_energy_eV_per_atom": -0.293, "structure_is_from": "our own calculations"}, {"formula": "S", "share_of_atoms": 0.031}], "energy_above_that_mixture_meV_per_atom": 37}, "measured": ["Measured on Cu3AsS4 (Pmn21): band gap 1.24 eV.", "Measured on Cu3AsS4 (enargite, Pmn21): density 4.45 g/cm³ (specific gravity).", "Measured on Cu3AsS4 (enargite, Pmn21): density 4.4 g/cm³ (mineral, specific gravity).", "Measured on Cu3AsS4 (enargite, Pmn21): density 4.5 g/cm³.", "Measured on Cu3AsS4 (Pmn21): formation enthalpy -172.2 kJ/mol (powder, 298 K, EMF).", "Measured on Cu3AsS4 (phase not stated): formation enthalpy -172.2 kJ/mol (298 K, EMF).", "Measured on Cu3AsS4 (enargite, Pmn21): formation enthalpy -179 kJ/mol (298.15 K).", "Measured on Cu3AsS4 (Pmn21): volume 18.37 Å³/atom (diffraction).", "Measured on Cu3AsS4 (Pmn21): volume 18.46 Å³/atom (diffraction)."], "notes_on_the_results": {"notes": ["Through its 4 S, Cu shares corners with 8 Cu (Cu–S–Cu 110°) and 4 As. Through its 4 S, As shares corners with 12 Cu.", "Another structure of this formula, one built by analogy with a form of Cu₃SbS₄, in space group I-42m, lies 14 meV per atom below the crystal. That structure has a formation energy of −0.285 eV per atom and 18.1 Å³ per atom, and is listed with 8 atoms in its primitive cell. On its own mesh of k-points, that structure's gap is zero in r²SCAN.", "The CuS in the mixture lies 8 meV per atom below a measured form, which is in space group P6_3/mmc (COD 9009723).", "The relaxed crystal is itself among the listed phases, one from the Materials Project, and the Materials Project or the COD lists a sample in its space group.", "No lower state came from starting with parallel spins.", "It has no gap, as the valence and conduction bands overlap, by at least 0.57 eV."]}, "run_times": {"relaxation_and_ground_state": ["r²SCAN single point, 5 runs (8 atoms): from 6 s (256 k-points, light settings) to 11 s (686 k-points) on 4 vCPUs (AMD EPYC), summing to 39 s.", "r²SCAN relaxation (8 atoms, 256 k-points, 4 steps): 9 s on 4 vCPUs (AMD EPYC).", "r²SCAN single point with band energies, 3 runs (8 atoms, 500 k-points): from 7 s (bands at 12 k-points) to 20 s (bands at 78 k-points) on 4 vCPUs (AMD EPYC), summing to 38 s.", "r²SCAN single point with band energies (8 atoms, 500 k-points, bands at 191 k-points): 9 s on 16 vCPUs (AMD EPYC).", "Together these used 8.1 vCPU-minutes."]}}